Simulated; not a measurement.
{"formula": "KZnPuTe3", "space_group": "Cmcm", "property": "Bader charges", "method": {"name": "r²SCAN+rVV10, with Bader's analysis of the density", "program": "our DFT code", "known_error": "In our tests on over 100 crystals, our DFT code's and VASP's mean charges of an element differed by 0.01 e in the median, and by about 0.3 e at most, in perchlorates, where our DFT code's match a calculation with all the electrons."}, "notes": ["A Bader charge is not an oxidation state: in a salt it's usually smaller, and in an alloy it also counts how the atoms share the space.", "Our own script averages the atoms' charges, and gives any maximum of the density on a bond between two like atoms of a non-metal or metalloid to those atoms.", "The values leave out spin–orbit coupling.", "The remaining notes are on the crystal's structure and ground state.", "A partly filled 5f shell has several states in r²SCAN, and a calculation can end in one that is up to 0.1 eV per atom above the lowest, with another gap and another ranking of the magnetic orders.", "r²SCAN+rVV10 can choose the wrong magnetic order, or give one to a crystal that really has none."], "caution": "The crystal's structure or ground state is in some doubt; see the notes after the results.", "structure": {"cell": {"a": 4.415, "b": 15.339, "c": 11.829}, "sites": [["K", "4c", 0, 0.2504, 0.25], ["Zn", "4c", 0, 0.5381, 0.25], ["Pu", "4a", 0, 0, 0], ["Te", "4c", 0, 0.9302, 0.25], ["Te", "8f", 0, 0.3649, 0.5663]], "relaxed_in": "r²SCAN+rVV10", "starting_structure": "a calculated one from the Alexandria database"}, "values": {"mean_charges_e": {"K": 0.82, "Zn": 0.51, "Pu": 1.59, "Te": -0.97}, "mean_basin_volumes_Å3": {"K": 22.5, "Zn": 16.6, "Pu": 22.8, "Te": 46.1}}, "ground_state": {"method": "r²SCAN+rVV10", "program": "our DFT code", "energy_above_hull_meV_per_atom": 9, "magnetic_order": "ferromagnetic", "kind_of_order_is_decided_in_this_method": false}, "notes_on_the_results": {"notes": ["The remaining notes are on the crystal's structure and ground state.", "The ground state's moments on plutonium are the spins alone, without the orbital moments that spin–orbit coupling brings. The real moments on plutonium, and their order, may be quite different, or they may vanish.", "The magnetic order is undecided, since the lowest states are too close to rank with confidence.", "The gap depends on the order: in r²SCAN+rVV10 and on the same k-points, another state, with opposed spins and no net moment, has a gap that is 0.08 eV wider.", "In r²SCAN+rVV10, a gap as narrow as this crystal's is often half the real one, or less."]}, "run_times": {"this_property": ["Our DFT code, r²SCAN+rVV10 single point with Bader charges (12 atoms, 120 k-points, spin-polarised): 81 s on 16 vCPUs (Intel Xeon)."]}}